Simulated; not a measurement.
{"formula": "SrFe2O4", "space_group": "P2_1/c", "property": "electronic permittivity and Born charges", "method": {"name": "HSE06 perturbation theory, with the ions held, on the structure from r²SCAN+U (U = 2.5 eV on Fe), in its magnetic order", "program": "dft", "known_error": "In our tests of HSE06 on 15 magnetic insulators, beside four in which it gave no value or didn't finish, the electronic permittivity was typically 6% from the measured one, and no crystal's mean error was much over 10%, except in two compounds of Eu, whose values were 20 and 51% too high."}, "notes": ["The indices and the reflectance, at normal incidence, hold well below the gap and above the vibrations, and the polarisability is by Clausius and Mossotti's relation. A single permittivity is a mean over directions, and the single index and the reflectance follow from the mean electronic permittivity. The principal indices are listed lowest first, and the birefringence is their spread.", "Tensors have x along a and y in the plane of a and b, and a Born tensor is that of the atom at its site's listed position, with a row for each direction of the field. An element's sites are numbered in the structure's order.", "The structure's stability wasn't tested in HSE06.", "The remaining notes are on the crystal's structure and ground state.", "In our tests on oxides, the gap in r²SCAN with a U missed measured ones by 0.5 eV on average, and was about as often too wide as too narrow.", "r²SCAN+U can choose the wrong magnetic order, or give one to a crystal that really has none."], "values": {"electronic_permittivity": 3.89, "refractive_index": 1.97, "principal_refractive_indices": [1.933, 1.985, 1.995], "birefringence": 0.062, "reflectance_below_the_gap": 0.107, "electronic_polarisability_Å3_per_formula_unit": 11.8, "electronic_permittivity_tensor": [[3.74, 0, 0.03], [0, 3.98, 0], [0.03, 0, 3.94]], "born_charges_e": [{"site": "Sr1", "mean": 2.59, "tensor": [[2.68, 0.17, -0.22], [0.18, 2.47, -0.01], [-0.08, 0.04, 2.61]]}, {"site": "Sr2", "mean": 2.6, "tensor": [[2.67, -0.2, -0.01], [-0.01, 2.6, -0.02], [-0.1, -0.08, 2.51]]}, {"site": "Fe1", "mean": 2.87, "tensor": [[2.67, 0.08, 0.08], [-0.24, 2.79, -0.07], [-0.08, 0.46, 3.14]]}, {"site": "Fe2", "mean": 2.91, "tensor": [[2.55, 0.4, 0.71], [0.32, 3.25, -0.26], [0, 0.3, 2.91]]}, {"site": "Fe3", "mean": 2.78, "tensor": [[2.49, -0.24, -0.54], [-0.17, 3.07, -0.05], [0.17, 0.41, 2.77]]}, {"site": "Fe4", "mean": 2.88, "tensor": [[2.64, -0.14, 0.01], [0.06, 3.07, -0.3], [0.1, 0.43, 2.94]]}, {"site": "O1", "mean": -2.12, "tensor": [[-1.52, 0.31, -1.03], [0.27, -1.8, -0.04], [-0.46, -0.05, -3.06]]}, {"site": "O2", "mean": -2.12, "tensor": [[-1.8, -0.18, -0.31], [-0.07, -2.71, 0.52], [-0.25, 0.51, -1.84]]}, {"site": "O3", "mean": -2.12, "tensor": [[-1.56, -0.18, -0.42], [-0.17, -2.7, 0.47], [-0.21, 0.44, -2.09]]}, {"site": "O4", "mean": -2.14, "tensor": [[-1.81, 0.2, 0.58], [0.08, -2.78, 0.44], [0.54, 0.48, -1.82]]}, {"site": "O5", "mean": -2.08, "tensor": [[-1.44, 0.44, 0.27], [0.41, -2.77, 0.61], [0.07, 0.65, -2.04]]}, {"site": "O6", "mean": -1.98, "tensor": [[-3.13, -0.17, 0.03], [-0.08, -1.47, -0.06], [-0.02, -0.08, -1.33]]}, {"site": "O7", "mean": -1.96, "tensor": [[-2.89, 0.12, 0], [0.07, -1.25, 0.1], [-0.01, 0.03, -1.73]]}, {"site": "O8", "mean": -2.11, "tensor": [[-1.54, 0.21, 0.85], [0.23, -1.8, -0.02], [0.33, -0.04, -2.97]]}]}, "structure": {"cell": {"a": 8.098, "b": 10.903, "c": 12.066, "beta": 130.72}, "sites": [["Sr", "4e", 0.2087, 0.1546, 0.2055], ["Sr", "4e", 0.228, 0.6075, 0.2341], ["Fe", "4e", 0.1631, 0.1129, 0.9068], ["Fe", "4e", 0.2529, 0.6143, 0.931], ["Fe", "4e", 0.3432, 0.1385, 0.5671], ["Fe", "4e", 0.3923, 0.6356, 0.5923], ["O", "4e", 0.0783, 0.5296, 0.7527], ["O", "4e", 0.0957, 0.2404, 0.4512], ["O", "4e", 0.1767, 0.7165, 0.4121], ["O", "4e", 0.2482, 0.5199, 0.0585], ["O", "4e", 0.304, 0.0248, 0.0809], ["O", "4e", 0.332, 0.1153, 0.8519], ["O", "4e", 0.4568, 0.1345, 0.4763], ["O", "4e", 0.4675, 0.7232, 0.7531]], "relaxed_in": "r²SCAN+U (U = 2.5 eV on Fe)", "starting_structure": "a measured one from the Crystallography Open Database"}, "ground_state": {"method": "r²SCAN+U", "program": "dft", "energy_above_hull_meV_per_atom": 2, "magnetic_order": "antiferromagnetic"}, "run_times": {"this_property": ["HSE06 single point (56 atoms, 4 k-points, spin-polarised): 1.9 min on 16 vCPUs (AMD EPYC).", "HSE06 DFPT permittivity and Born charges with their ground state (56 atoms, 4 k-points, further k-points of its own for the field's response, spin-polarised): 20 min on 32 vCPUs (AMD EPYC).", "Together these used 11 vCPU-hours."]}}